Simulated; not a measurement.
{"material": "amorphous SiO₂/largely crystalline HfO₂ with an oxide layer of 50% In and 50% Zr", "family": "dipole layers between amorphous silica and largely crystalline hafnia", "design": {"dopant": "Zr", "codopant": "In", "share": 50}, "added_cations_1e14_per_cm2": {"In": 3.63, "Zr": 3.63}, "method": "Learned potentials made this structure. NEP89 quenched the two films, and PET-MAD relaxed them, and then, with every mass set to 25 u, melted the middle of the stack at 5000 K, held it at 3200 K for 4.5 ps, cooled it to 1400 K in 9 ps and then to 100 K, and relaxed it. r²SCAN at 500 eV (PAW, Γ point, dipole correction) then relaxed it for up to 12 steps, towards 0.12 eV/Å. Atoms tagged 0 stayed where the potentials put them, and those tagged 2 moved as one body. The undoped stacks' and crystalline oxides' values were calculated beforehand in the DFT code, with the same PAW files. A threshold shift is the vacuum step of a blank, which is the same stack with a layer of HfO₂, less this stack's.", "check_against_measurements": "This method missed its check: for six elements, differences between mean shifts were 0.32 V off, where 0.25 was allowed and predicting no change gives 0.44. That supports a large change's direction, and not its size. The other quantities are unchecked. No measured shift was compared for In. No measured shift was compared for Zr.", "limits": "There is no silicon channel, gate metal or fixed charge, and the layer was put at the interface by hand. The potentials have no explicit long-range electrostatics. PET-MAD's energies favour large dipoles more than r²SCAN's do, so it probably exaggerates differences between layers. The slab's free faces can set its gap. The melt's height is fixed by an assumed volume for each oxide, which the added thickness mostly repeats.", "note": "This is one small glass. Its step scatters from glass to glass by 0.6 to 1.2 V, depending on the layer, so only the mean of many is a prediction. A state's shares are as the DFT code divides it among the atoms, and another division would give other shares.", "zero_of_the_shifts": "The blank only adds HfO₂ to HfO₂, which should shift nothing, yet its vacuum step lies 0.26 ± 0.05 V from that of the stack with no layer, for an unknown cause. So the zero of these shifts is unsure by about that much, and those from the blank were mostly more negative than the measured ones. This layer's mean shift is negative from the blank and positive from the stack with no layer, so the calculation doesn't show which way it moves a threshold.", "threshold_shift_of_all_cells_V": {"mean": -0.121, "standard_error": 0.066, "cells": 128, "mean_from_the_stack_with_no_layer": 0.144}, "r2SCAN": {"vacuum_step_hafnia_less_silica_eV": -1.854, "slab_gap_eV": 3.42, "highest_filled_state_shares": {"Si": 0.01, "O": 0.94, "Hf": 0.01, "Zr": 0.02, "In": 0.02}, "lowest_empty_state_shares": {"Si": 0.02, "O": 0.51, "Hf": 0.06, "Zr": 0.04, "In": 0.36}, "threshold_shift_V": 0.071, "largest_force_left_eV_per_angstrom": 0.116, "dopants": {"In": {"effective_coordination_number": 5.05, "oxygen_bond_angstrom": 2.159, "share_of_its_oxygens_on_Si": 0.15, "share_of_its_oxygens_on_Hf": 0.85}, "Zr": {"effective_coordination_number": 5.09, "oxygen_bond_angstrom": 2.073, "share_of_its_oxygens_on_Si": 0.24, "share_of_its_oxygens_on_Hf": 0.71}}, "Si_O_Si_bridges": 44, "oxygens_on_one_Si": 8, "O_O_bonds": 0}, "structure_from_the_learned_potentials": {"cell_angstrom": [10.5, 10.5, 29.0], "elements": "Si Si Si O O Si O Si O O O O O Si O Si O Si O O O Si O O Si O O O O O Si Si Si O Si Si O Si O O O O Si O Si O O O O O Si Si O O O Si Si O O O Si O O Si O O O O O O O O O O Hf O Hf Hf Hf O O Hf O O O O O O Hf Hf O Hf Hf O O Hf Hf O O Hf Hf Hf O O O Hf O Hf O Hf Hf O O O O O Hf O O Hf O O O O O O O O O O Hf O O O O O Hf O O Hf O O O Hf O Zr O O In Zr O O In Zr O O O Zr O O O O O In O In", "tags": "0111111110000101010111011111001000110011111001111100000000010000100101112111222211211221122121221212212121112212111211221111212112112221212222211111111111111111111111", "positions_angstrom": [[6.223, 4.49, 6.477], [6.006, 4.224, 9.584], [8.466, 2.641, 10.605], [3.7, 3.416, 12.922], [8.714, 7.149, 12.905], [1.278, 5.734, 10.496], [1.015, 5.018, 9.078], [8.929, 6.966, 14.512], [10.337, 5.93, 11.246], [4.187, 0.811, 5.826], [7.568, 8.087, 5.928], [6.368, 3.982, 8.005], [7.666, 4.291, 5.729], [4.825, 7.212, 12.452], [9.73, 7.758, 7.409], [5.639, 0.303, 11.532], [4.166, 2.169, 8.021], [8.053, 1.313, 13.236], [9.373, 4.705, 7.664], [8.837, 2.209, 12.12], [4.549, 10.07, 12.429], [3.047, 9.499, 12.664], [4.89, 8.663, 6.282], [2.474, 10.144, 14.025], [9.321, 7.198, 11.414], [5.957, 5.8, 9.678], [8.066, 7.181, 10.389], [6.757, 9.976, 10.654], [3.679, 10.112, 8.12], [10.27, 10.38, 7.137], [7.413, 0.043, 9.272], [9.988, 9.17, 8.151], [6.169, 7.696, 6.737], [6.127, 0.39, 8.302], [6.522, 7.261, 9.893], [3.825, 4.361, 11.639], [9.416, 6.224, 5.38], [9.2, 7.764, 5.875], [9.766, 3.376, 10.026], [2.313, 4.819, 11.297], [3.366, 7.889, 12.772], [10.25, 8.5, 11.058], [1.234, 8.652, 10.362], [8.571, 9.499, 8.828], [10.389, 3.931, 8.676], [5.551, 7.798, 11.108], [8.194, 1.407, 9.611], [7.183, 3.614, 10.518], [1.944, 7.198, 10.295], [8.863, 10.463, 13.647], [9.216, 4.729, 6.033], [3.746, 9.859, 6.5], [6.428, 7.874, 8.361], [5.076, 3.48, 5.872], [2.205, 9.547, 5.96], [0.645, 10.102, 5.804], [0.906, 2.618, 6.134], [0.977, 9.071, 8.771], [0.717, 1.18, 5.332], [4.602, 3.793, 10.317], [3.995, 2.358, 6.4], [5.842, 6.102, 6.439], [2.51, 2.918, 6.008], [4.596, 0.791, 8.783], [4.692, 1.005, 10.377], [0.59, 2.769, 7.754], [10.373, 3.712, 5.458], [2.108, 9.651, 11.307], [10.183, 8.895, 5.109], [5.674, 7.367, 13.829], [6.558, 1.167, 12.552], [4.658, 5.624, 12.257], [9.782, 4.658, 22.069], [4.217, 8.378, 16.58], [8.142, 4.745, 18.496], [10.375, 7.648, 14.884], [1.032, 0.523, 22.362], [6.281, 8.432, 23.459], [2.777, 3.185, 23.461], [6.281, 9.905, 22.07], [4.518, 0.964, 19.976], [9.901, 2.199, 19.806], [6.281, 1.933, 21.876], [0.194, 0.978, 15.517], [8.007, 8.544, 19.959], [4.529, 1.888, 23.834], [1.031, 1.893, 23.834], [4.275, 0.677, 16.616], [6.345, 2.058, 19.781], [9.781, 3.187, 23.462], [2.782, 9.908, 22.076], [0.886, 9.99, 18.492], [6.278, 3.184, 23.461], [8.05, 5.995, 20.24], [1.031, 7.141, 23.835], [9.784, 8.436, 23.463], [8.07, 10.028, 18.48], [2.782, 1.936, 21.876], [7.855, 2.18, 14.636], [4.531, 0.522, 22.361], [4.529, 5.77, 22.355], [6.211, 1.244, 15.987], [6.284, 7.182, 21.872], [4.727, 8.568, 19.869], [8.027, 1.889, 23.833], [2.29, 0.78, 15.796], [9.79, 5.979, 18.288], [4.645, 9.855, 18.172], [8.032, 7.139, 23.828], [1.03, 5.775, 22.359], [6.36, 7.372, 19.714], [1.027, 4.336, 23.888], [7.995, 0.738, 20.206], [8.129, 3.274, 19.858], [9.682, 8.816, 18.079], [4.53, 4.33, 23.882], [9.74, 7.41, 19.738], [1.084, 6.038, 20.224], [9.787, 1.938, 21.878], [2.782, 8.434, 23.461], [8.19, 0.156, 16.425], [2.47, 5.731, 15.189], [9.713, 0.884, 18.295], [1.94, 1.131, 17.821], [8.029, 4.331, 23.884], [4.501, 6.063, 20.063], [9.784, 9.908, 22.075], [6.433, 8.797, 17.879], [6.532, 6.042, 18.162], [6.28, 4.655, 22.069], [2.82, 7.586, 19.798], [2.978, 3.831, 18.406], [4.532, 7.137, 23.828], [2.78, 7.185, 21.874], [9.792, 7.187, 21.875], [6.386, 0.877, 18.102], [8.03, 5.77, 22.357], [0.952, 0.725, 20.242], [2.778, 4.658, 22.073], [8.031, 0.52, 22.362], [4.533, 9.578, 23.886], [8.03, 9.58, 23.887], [1.033, 9.584, 23.891], [4.543, 5.106, 18.156], [0.929, 8.508, 19.966], [5.974, 8.3, 15.531], [8.034, 8.095, 15.339], [8.453, 5.494, 14.985], [2.274, 7.539, 16.042], [1.136, 4.795, 18.635], [2.787, 9.269, 18.623], [1.022, 3.375, 20.077], [9.345, 2.174, 16.449], [3.554, 4.097, 14.819], [2.614, 6.427, 18.082], [6.001, 10.113, 14.942], [5.631, 3.636, 18.921], [9.675, 9.64, 15.308], [10.06, 3.505, 18.009], [4.992, 5.161, 16.159], [5.348, 2.851, 15.15], [2.402, 2.697, 15.449], [1.256, 9.353, 16.418], [6.824, 4.316, 15.294], [7.651, 3.351, 16.977], [2.689, 2.05, 19.619]]}, "structure_after_r2SCAN": {"cell_angstrom": [10.5, 10.5, 29.0], "elements": "Si Si Si O O Si O Si O O O O O Si O Si O Si O O O Si O O Si O O O O O Si Si Si O Si Si O Si O O O O Si O Si O O O O O Si Si O O O Si Si O O O Si O O Si O O O O O O O O O O Hf O Hf Hf Hf O O Hf O O O O O O Hf Hf O Hf Hf O O Hf Hf O O Hf Hf Hf O O O Hf O Hf O Hf Hf O O O O O Hf O O Hf O O O O O O O O O O Hf O O O O O Hf O O Hf O O O Hf O Zr O O In Zr O O In Zr O O O Zr O O O O O In O In", "tags": "0111111110000101010111011111001000110011111001111100000000010000100101112111222211211221122121221212212121112212111211221111212112112221212222211111111111111111111111", "positions_angstrom": [[6.223, 4.49, 6.477], [6.035, 4.197, 9.57], [8.466, 2.584, 10.517], [3.664, 3.223, 12.661], [8.779, 7.07, 12.892], [1.263, 5.738, 10.42], [1.041, 5.01, 9.009], [8.951, 6.888, 14.495], [10.31, 5.954, 11.119], [4.187, 0.811, 5.826], [7.568, 8.087, 5.928], [6.368, 3.982, 8.005], [7.666, 4.291, 5.729], [4.804, 7.13, 12.385], [9.73, 7.758, 7.409], [5.645, 0.32, 11.49], [4.166, 2.169, 8.021], [8.082, 1.234, 13.101], [9.373, 4.705, 7.664], [8.899, 2.057, 11.976], [4.599, 10.025, 12.371], [3.094, 9.479, 12.55], [4.89, 8.663, 6.282], [2.432, 10.146, 13.841], [9.359, 7.241, 11.403], [6.262, 5.739, 9.784], [8.093, 7.382, 10.423], [6.778, 10.01, 10.628], [3.679, 10.112, 8.12], [10.27, 10.38, 7.137], [7.429, 0.054, 9.231], [9.988, 9.17, 8.151], [6.169, 7.696, 6.737], [6.127, 0.39, 8.302], [6.572, 7.28, 9.887], [3.748, 4.301, 11.495], [9.416, 6.224, 5.38], [9.2, 7.764, 5.875], [9.72, 3.444, 10.024], [2.23, 4.791, 11.26], [3.385, 7.873, 12.754], [10.346, 8.519, 11.127], [1.278, 8.642, 10.327], [8.571, 9.499, 8.828], [10.389, 3.931, 8.676], [5.468, 7.74, 11.02], [8.268, 1.406, 9.451], [7.079, 3.41, 10.536], [1.972, 7.181, 10.243], [8.817, 10.358, 13.515], [9.216, 4.729, 6.033], [3.746, 9.859, 6.5], [6.428, 7.874, 8.361], [5.076, 3.48, 5.872], [2.205, 9.547, 5.96], [0.645, 10.102, 5.804], [0.906, 2.618, 6.134], [0.977, 9.071, 8.771], [0.717, 1.18, 5.332], [4.533, 3.903, 10.134], [3.995, 2.358, 6.4], [5.842, 6.102, 6.439], [2.51, 2.918, 6.008], [4.596, 0.791, 8.783], [4.69, 1.046, 10.369], [0.59, 2.769, 7.754], [10.373, 3.712, 5.458], [2.223, 9.645, 11.171], [10.183, 8.895, 5.109], [5.753, 7.218, 13.689], [6.543, 1.172, 12.526], [4.532, 5.536, 12.257], [9.678, 4.703, 21.709], [4.137, 8.346, 16.354], [8.064, 4.817, 18.111], [10.403, 7.557, 14.871], [0.928, 0.568, 22.002], [6.177, 8.476, 23.099], [2.673, 3.23, 23.101], [6.177, 9.95, 21.71], [4.428, 1.002, 19.667], [9.798, 2.282, 19.471], [6.177, 1.978, 21.516], [0.114, 0.962, 15.295], [7.933, 8.586, 19.631], [4.425, 1.933, 23.474], [0.927, 1.938, 23.474], [4.175, 0.696, 16.31], [6.246, 2.131, 19.431], [9.677, 3.232, 23.101], [2.678, 9.953, 21.715], [0.807, 10.062, 18.193], [6.174, 3.228, 23.101], [7.952, 6.036, 19.867], [0.927, 7.186, 23.475], [9.68, 8.481, 23.103], [7.97, 10.092, 18.183], [2.678, 1.98, 21.516], [7.868, 2.194, 14.43], [4.427, 0.566, 22.001], [4.425, 5.814, 21.994], [6.121, 1.205, 15.683], [6.18, 7.226, 21.512], [4.638, 8.597, 19.551], [7.923, 1.933, 23.472], [2.204, 0.85, 15.516], [9.704, 6.061, 17.927], [4.544, 9.886, 17.865], [7.928, 7.183, 23.468], [0.926, 5.819, 21.998], [6.272, 7.414, 19.36], [0.923, 4.38, 23.528], [7.901, 0.802, 19.874], [8.02, 3.346, 19.49], [9.596, 8.901, 17.709], [4.426, 4.374, 23.522], [9.655, 7.466, 19.386], [0.978, 6.099, 19.87], [9.683, 1.982, 21.517], [2.678, 8.478, 23.101], [8.091, 0.191, 16.163], [2.422, 5.732, 14.85], [9.62, 0.957, 17.985], [1.857, 1.202, 17.526], [7.925, 4.376, 23.523], [4.398, 6.116, 19.707], [9.68, 9.953, 21.714], [6.355, 8.817, 17.613], [6.427, 6.089, 17.781], [6.176, 4.7, 21.709], [2.723, 7.636, 19.459], [2.851, 3.888, 18.027], [4.428, 7.181, 23.468], [2.676, 7.23, 21.514], [9.688, 7.232, 21.515], [6.264, 0.895, 17.794], [7.926, 5.815, 21.996], [0.849, 0.8, 19.909], [2.674, 4.702, 21.712], [7.927, 0.564, 22.001], [4.429, 9.623, 23.526], [7.926, 9.625, 23.527], [0.929, 9.628, 23.531], [4.412, 5.156, 17.817], [0.822, 8.568, 19.64], [5.948, 8.175, 15.412], [8.04, 8.034, 15.265], [8.445, 5.428, 14.989], [2.176, 7.55, 15.686], [1.032, 4.862, 18.267], [2.698, 9.356, 18.366], [0.92, 3.449, 19.715], [9.252, 2.213, 16.152], [3.495, 4.099, 14.492], [2.497, 6.481, 17.738], [5.939, 9.975, 14.804], [5.411, 3.679, 18.661], [9.644, 9.595, 15.212], [9.946, 3.592, 17.643], [4.908, 5.149, 15.839], [5.291, 2.826, 14.836], [2.294, 2.757, 15.157], [1.213, 9.388, 16.16], [6.737, 4.294, 15.028], [7.481, 3.327, 16.748], [2.62, 2.13, 19.276]]}, "run_times": ["melt and quench of 2 cells with the learned potential PET-MAD, 64 runs (166 atoms): 2,356 to 4,833 s each on 4 vCPUs (AMD EPYC, Intel Xeon).", "r²SCAN relaxation, 128 runs (166 atoms): 92 to 1,070 s each on 16 vCPUs (AMD EPYC, Intel Xeon).", "HSE06 single point, 4 runs (166 atoms): 469 to 972 s each on 16 vCPUs (AMD EPYC, Intel Xeon)."]}